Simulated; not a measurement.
{"formula": "Ca3MgI2Br6", "space_group": "C2/m", "property": "relaxed structure and formation energy", "method": {"name": "r²SCAN+rVV10", "program": "dft"}, "notes": ["A learned potential took the relaxation's first steps, and DFT finished it. No distortion of lower symmetry was looked for, except any that an order of spins or orbitals brings, so the crystal may be unstable against one.", "The values with spin–orbit coupling rest on a further run, with no atom moved. All the others leave it out.", "The hull is built from a list of measured and predicted phases of these elements, in the same method. Most of those were relaxed by a learned potential and then loosely by DFT, which in a few left the potential's cell as it was.", "A label such as Ca1 counts that element's sites, in the structure's order.", "Our list of phases has no other structure of this formula, so none was compared.", "The gap of a halide in r²SCAN+rVV10 is typically 25 to 35% too narrow, by our tests.", "With spin–orbit coupling a gap in r²SCAN+rVV10 is usually too narrow, so it needn't be nearer the real one than the gap without."], "structure": {"cell": {"a": 14.452, "b": 8.227, "c": 6.636, "beta": 93.78}, "sites": [["Ca", "2a", 0, 0, 0], ["Ca", "4f", 0.25, 0.25, 0.5], ["Mg", "2d", 0, 0.5, 0.5], ["I", "4i", 0.1843, 0, 0.8006], ["Br", "4i", 0.3409, 0, 0.2809], ["Br", "8j", 0.0724, 0.2605, 0.2674]], "relaxed_in": "r²SCAN+rVV10", "before_relaxation": {"source": "a calculated one from the Alexandria database", "space_group": "C2/m", "cell": {"a": 14.574, "b": 8.381, "c": 6.815, "beta": 94.11}, "sites": [["Ca", "2a", 0, 0, 0], ["Ca", "4f", 0.25, 0.25, 0.5], ["Mg", "2d", 0, 0.5, 0.5], ["I", "4i", 0.1836, 0, 0.7953], ["Br", "4i", 0.3398, 0, 0.2888], ["Br", "8j", 0.0719, 0.2594, 0.2697]]}}, "values": {"formation_energy_eV_per_atom": -1.995, "energy_above_hull_meV_per_atom": 44, "cohesive_energy_eV_per_atom": 3.68, "band_gap_eV": 4.04, "gap_is_direct": true, "least_direct_gap_eV": 4.04, "density_g_per_cm3": 3.7, "volume_Å3_per_atom": 32.8, "magnetic_order": "none", "formation_energy_with_spin_orbit_eV_per_atom": -1.987, "band_gap_with_spin_orbit_eV": 3.84, "least_direct_gap_with_spin_orbit_eV": 3.84, "dimensions_of_bonding": 3, "is_polar": false, "nearest_neighbours_Å": {"Mg–Br": 2.64, "Ca–Br": 2.89, "Ca–I": 3.05}, "neighbours": {"Ca1": "4 Br at 2.93 Å and 2 I at 3.05 Å [CaBr₄I₂ octahedron, angles 86 to 94°]", "Ca2": "4 Br (2 at 2.89 and 2 at 2.91 Å) and 2 I at 3.06 Å [CaBr₄I₂ octahedron, angles 80 to 100°]", "Mg": "6 Br (2 at 2.64 and 4 at 2.75 Å) [MgBr₆ octahedron]", "I": "3 Ca (1 at 3.05 and 2 at 3.06 Å)", "Br1": "1 Mg at 2.64 Å and 2 Ca at 2.89 Å", "Br2": "1 Mg at 2.75 Å and 2 Ca at 2.91 and 2.93 Å"}, "lowest_mixture_of_other_formulas": [{"formula": "CaBr2", "space_group": "R-3m", "share_of_atoms": 0.5, "formation_energy_eV_per_atom": -2.298, "structure_is_from": "Alexandria"}, {"formula": "MgBr2", "space_group": "P-3m1", "share_of_atoms": 0.25, "formation_energy_eV_per_atom": -1.71, "structure_is_from": "the Materials Project"}, {"formula": "CaI2", "space_group": "P-3m1", "share_of_atoms": 0.25, "formation_energy_eV_per_atom": -1.849, "structure_is_from": "the Materials Project"}], "energy_above_that_mixture_meV_per_atom": 44}, "notes_on_the_results": {"notes": ["Through its 2 I and 4 Br, Ca1 shares corners with 8 Ca (Ca–Br/I–Ca 125 to 127°) and 4 Mg. Through its 2 I and 4 Br, Ca2 shares edges with 2 Ca and 2 Mg, and corners with 4 Ca (Ca–Br/I–Ca 125 to 127°). Through its 6 Br, Mg shares edges with 4 Ca, and corners with 4 Ca.", "The formation energy is relative to fcc Ca, hcp Mg, solid I₂ and solid Br₂.", "The CaBr₂ in the mixture lies 7 meV per atom below a measured form, which is in space group Pnnm (COD 4031227).", "No moments survive from a start with parallel spins.", "The band gap is direct, at Γ."], "on_the_method": {"known_error": "On compounds with a large volume per atom in our tests, it missed measured formation enthalpies by 0.06 eV per atom and volumes by 1.7% on average. Its competing phases and elements may have used any of our builds. Put on one zero, their energies agreed within 0.13 meV per atom in nine of ten, but about one magnetic run in fifty ended in another state."}}, "run_times": {"relaxation_and_ground_state": ["The learned potential PET-MAD, first guess at the structure, which DFT may not use (12 atoms): 9 s on 4 vCPUs (Intel Xeon).", "r²SCAN+rVV10 single point, 2 runs (12 atoms): 11 s (24 k-points, spin-polarised) and 21 s (18 k-points) on 4 vCPUs (Intel Xeon).", "r²SCAN+rVV10 single point (12 atoms, 96 k-points): 15 s on 16 vCPUs (Intel Xeon).", "r²SCAN+rVV10 relaxation (12 atoms, 24 k-points, 5 steps): 9 s on 16 vCPUs (Intel Xeon).", "r²SCAN+rVV10 single point with band energies (12 atoms, 30 k-points, bands at 76 k-points): 14 s on 16 vCPUs (Intel Xeon).", "r²SCAN+rVV10 single point with band energies (12 atoms, 30 k-points, bands at 5 k-points): 26 s on 4 vCPUs (Intel Xeon).", "r²SCAN+rVV10+SOC single point with band energies, 2 runs (12 atoms, 18 k-points): 15 s (bands at 11 k-points) and 24 s (with a search for the band edges over many further k-points) on 16 vCPUs (Intel Xeon).", "Together these used 25 vCPU-minutes."]}}